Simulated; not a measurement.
{"formula": "CoPd5P", "space_group": "P4/mmm", "property": "plasma frequency and Fermi velocity", "method": {"name": "r²SCAN", "program": "The DFT code and BoltzTraP2 26.3.1", "known_error": "In our tests on 28 metals, its plasma frequencies missed the measured ones by 13% in the median and were mostly too high, most of all in the magnets Fe and FeSn, at 1.7 and 2.6 times the measured."}, "notes": ["BoltzTraP2 interpolated the bands from 192 irreducible k-points. The sums over the Fermi surface are at 300 K, without spin–orbit coupling. The plasma frequency is Drude's, unscreened. All electrons are taken to have one mean free path λ, which isn't calculated. Correlations that make electrons heavier are left out.", "These are the figures of the magnetic order that is given, and can change much with that order.", "The remaining notes are on the crystal's structure and ground state.", "r²SCAN puts the magnetic metals Cr, Fe and Co too low in energy beside many of their compounds, so one that has been made can seem unstable, most of all where that element is among its competing phases.", "r²SCAN can give a metal moments that are too large, or that the real one lacks, and can choose the wrong order."], "caution": "The crystal's structure or ground state is in some doubt; see the notes after the results.", "structure": {"cell": {"a": 3.883, "c": 6.789}, "sites": [["Co", "1a", 0, 0, 0], ["Pd", "1c", 0.5, 0.5, 0], ["Pd", "4i", 0, 0.5, 0.2905], ["P", "1d", 0.5, 0.5, 0.5]], "relaxed_in": "r²SCAN", "starting_structure": "a calculated one from the Alexandria database"}, "values": {"plasma_frequency_eV": 4.55, "rms_fermi_velocity_1e5_m_per_s": 6.54, "resistivity_times_mean_free_path_1e-16_ohm_m2": 16.5, "lowest_plasma_frequency_eV": 4.43, "highest_plasma_frequency_eV": 4.6, "resistivity_times_mean_free_path_along_best_axis_1e-16_ohm_m2": 16.3, "resistivity_times_mean_free_path_along_worst_axis_1e-16_ohm_m2": 16.9, "spin_polarisation_of_current_percent": 31}, "ground_state": {"method": "r²SCAN", "program": "dft", "energy_above_hull_meV_per_atom": 16, "magnetic_order": "ferromagnetic", "kind_of_order_is_decided_in_this_method": false}, "notes_on_the_results": {"notes": ["The plasma frequency is 4.60 eV in the ab plane and 4.43 along c, with a root mean square of 4.55.", "The resistivity times λ is 16.3 × 10⁻¹⁶ Ω m² in the ab plane and 16.9 along c, with a harmonic mean of 16.5.", "The mean plasma frequency is 3.68 eV for the majority spin and 2.67 eV for the minority spin, which add in squares. In these sums the two spins have 0.15 and 0.12 states per eV and atom, with root-mean-square velocities of 7.01 and 5.85 × 10⁵ m/s. With one relaxation time, the current's spin polarisation is 31%, in favour of the majority spin.", "The remaining notes are on the crystal's structure and ground state.", "The magnetic order is undecided, since the lowest states are too close to rank with confidence."]}, "run_times": {"this_property": ["r²SCAN single point with band energies, 3 runs (7 atoms, 1,024 k-points, spin-polarised): from 18 s (bands at 192 k-points) to 29 s (bands at 320 k-points) on 16 vCPUs (AMD EPYC), summing to 66 s.", "BoltzTraP2, band interpolation and Boltzmann transport, 2 runs (7 atoms, 10 bands): 11 s (84 irreducible k-points) and 13 s (192 irreducible k-points) on 4 vCPUs (AMD EPYC).", "Together these used 19 vCPU-minutes."]}}